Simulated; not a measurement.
{"reaction": "B(tBu)3 → BH(tBu)2 + Me2C=CH2", "what": "β-Hydride elimination from tBu in tris(tert-butyl)borane, in the gas", "ligands": {"tBu": "tert-butyl"}, "about": "Each species is calculated as one uncharged molecule in vacuum, in its lowest form found, whatever its form in a real solid, liquid or vapour. Molecules are chosen to fill series, and some have never been made.", "series": ["β-Hydride elimination from tBu in M(tBu)3, in the gas", "β-Hydride elimination from X in BX3, in the gas", "β-Hydride elimination from tBu in B(tBu)Z2, in the gas"], "method": {"program": "The DFT code, in Gaussian basis sets, with all electrons and scalar relativity (X2C).", "structures": "Shapes, conformers and spins were searched with the learned potential OrbMol-v2. The lowest few of each spin were then relaxed in PBE0-D3(BJ), which also gave the harmonic vibrations. That used x2c-TZVPPall on C and H, and the energies' basis on other atoms.", "energies": "Single points on those structures, each with a search for lower electronic states, in x2c-TZVPPall (quadruple zeta from K on) with added diffuse functions, and with no counterpoise correction. Open shells are unrestricted, and so is a singlet where that lowers it. Each species has the spin that is lowest in ωB97M-V, which is the main method. ωB97M(2) is a double hybrid.", "CCSD(T)": "On restricted Hartree–Fock orbitals, in x2c-TZVPPall, plus MP2's change on going to x2c-QZVPPall with added diffuse functions. Hf to Hg instead have cc-pwCVTZ-PP and cc-pwCVQZ-PP, with core potentials. The valence is correlated, with any shells just under it, and the rest is frozen. It isn't extrapolated to a complete basis.", "thermal_terms": "An ideal gas at 1 bar, of rigid rotors with PBE0-D3(BJ)'s unscaled harmonic vibrations. The entropy of modes under about 100 cm⁻¹ is damped by Grimme's formula. Only one conformer counts, so entropies and free energies of floppy molecules are rough. All the methods share these terms, and the spin–orbit shift.", "charges_and_bond_orders": "Intrinsic charges and spin populations come from the DFT code's own form of intrinsic atomic orbitals, and bond orders are Wiberg–Mayer indices in similar orbitals.", "spin_orbit_coupling": "Only degenerate radicals' first-order lowering is counted, from their PBE0 orbitals, or for a free atom from the DFT code's built-in PBE atom."}, "check_against_measurements": "This kind of step is unchecked, as the check had no such case. On 16 measured enthalpies of reductive elimination (of H2, CH4, SiH4 or a halogen, mostly from groups 13 and 14), ωB97M-V is off by a mean of 11 kJ/mol (3.7%), and passes the marks that were set beforehand.", "check_of_the_search": "Of 139 random reactions that were searched again, with 2.5 times the effort and other random starts, 0 of 263 species and 2 of 32 saddles came out over 4 kJ/mol lower. The largest fall in a barrier was 41 kJ/mol (13%). The reaction enthalpies moved by a mean of 0.1 kJ/mol (0.04%). That leaves out 1 whose repeat hadn't ended.", "products_less_reactants": {"enthalpy_at_298_K_kJ_per_mol": {"ωB97M-V": 34.7, "PBE0-D3(BJ)": 38.5, "r²SCAN-D4": 28.2, "ωB97M(2)": 35.7, "CCSD(T)": 37.1}, "agreement": "The 5 values agree on its sign. They span 10 kJ/mol, or 30% of ωB97M-V's.", "its_parts_kJ_per_mol": {"ωB97M-V electronic energy": 52.0, "spin–orbit shift": 0.0, "PBE0-D3(BJ) zero-point energy": -21.1, "heating to 298 K": 3.8}, "PBE0-D3(BJ)_entropy_at_298_K_J_per_mol_K": 211, "ωB97M-V_Gibbs_energy_at_1_bar_kJ_per_mol": {"298 K": -28, "500 K": -71, "700 K": -113}, "D3(BJ)_dispersion's_part_of_PBE0's_value_kJ_per_mol": 31.3}, "barrier": {"path": "One step, in the reactant's spin, in which a hydrogen moves from the ligand's β carbon to the centre, through a four-membered ring. No other mechanism was searched, and one may be faster.", "search": "It's the lowest found in 32 tries with the learned potential OrbMol-v2, refined in PBE0-D3(BJ). Only the potential's own saddle, which lies close by, was followed downhill to both sides.", "check_against_measurements": "A check on 9 measured activation energies (of β-hydride elimination from alkyls of B, Al and Ga, and of the decay of SiH4, Si2H6 and GeH4) missed its marks, as only 5 gave a saddle in PBE0. With ωB97M-V added for such saddles, 9 of the same cases give one, and ωB97M-V is off by a mean of 10 kJ/mol (6.3%), and most on Si2H6, whose saddle lies under its products. Its changes between like molecules are 83% off, and too few are clear for a verdict.", "from_the_separate_reactants_to_the_saddle_without_tunnelling": {"enthalpy_at_298_K_kJ_per_mol": {"ωB97M-V": 125.0, "PBE0-D3(BJ)": 116.6, "r²SCAN-D4": 111.7, "ωB97M(2)": 127.2, "CCSD(T)": 127.9}, "agreement": "The 5 values agree on its sign. They span 16 kJ/mol, or 13% of ωB97M-V's.", "its_parts_kJ_per_mol": {"ωB97M-V electronic energy": 134.1, "spin–orbit shift": 0.0, "PBE0-D3(BJ) zero-point energy": -7.0, "heating to 298 K": -2.2}, "PBE0-D3(BJ)_entropy_at_298_K_J_per_mol_K": -6, "ωB97M-V_Gibbs_energy_at_1_bar_kJ_per_mol": {"298 K": 127, "500 K": 128, "700 K": 128}, "D3(BJ)_dispersion's_part_of_PBE0's_value_kJ_per_mol": -1.0}, "saddle_in_PBE0-D3(BJ)": {"imaginary_wavenumber_cm⁻¹": 430, "breaking": [{"bond": "C–H", "length_Å": 1.756, "order": 0.15}, {"bond": "B–C", "length_Å": 1.97, "order": 0.51}], "forming": [{"bond": "B–H", "length_Å": 1.24, "order": 0.72}], "moving_hydrogen's_intrinsic_charge_e": 0.1, "centre's_intrinsic_charge_e": -0.06, "atoms_Å": "B 0.000 0.000 0.000; C -2.173 1.827 1.081; C -0.800 1.237 1.308; C -0.703 0.757 2.731; C 0.266 1.768 0.599; H -2.959 1.179 1.465; H -2.399 2.071 0.050; H -2.222 2.756 1.659; H -0.948 1.599 3.388; H -1.445 -0.018 2.925; H 0.267 0.380 3.025; H 0.785 0.680 -0.677; H 0.073 2.496 -0.179; H 1.264 1.788 1.012; C 2.157 -0.459 1.515; C 1.016 -1.104 0.712; C 0.305 -2.154 1.570; C 1.789 -1.888 -0.368; H 2.797 -1.244 1.930; H 2.788 0.150 0.861; H 1.857 0.169 2.351; H -0.445 -2.691 0.986; H 1.023 -2.897 1.937; H -0.197 -1.733 2.440; H 2.604 -2.445 0.107; H 1.176 -2.614 -0.893; H 2.236 -1.222 -1.110; C -1.429 0.812 -2.059; C -1.173 -0.369 -1.114; C -0.705 -1.493 -2.050; C -2.496 -0.878 -0.530; H -0.536 1.015 -2.657; H -2.243 0.574 -2.752; H -1.696 1.743 -1.563; H -0.659 -2.457 -1.543; H 0.267 -1.289 -2.498; H -1.432 -1.597 -2.864; H -3.072 -0.109 -0.025; H -3.129 -1.275 -1.331; H -2.326 -1.688 0.182"}}, "rates": {"method": "Transition-state theory for this one path, with no tunnelling or recrossing. It's capped where the step or its reverse would outrun the collisions of hard spheres 5 Å across. It's the forward rate alone, in the high-pressure limit, so a small molecule at a reactor's pressure can be far slower, and a surface far faster. The rates aren't checked against measurements, and an error of 10 kJ/mol changes one 8-fold at 300 °C. The methods share their entropies, whose error can be tenfold too, and isn't in the spread.", "200 °C": {"log10_of_the_rate_per_s": {"ωB97M-V": -1.1, "PBE0-D3(BJ)": -0.1, "r²SCAN-D4": 0.4, "ωB97M(2)": -1.3, "CCSD(T)": -1.4}, "spread_across_methods_in_powers_of_ten": 1.8, "in_ωB97M-V": {"set_by": "the saddle", "ΔH_kJ_per_mol": 124, "log10_of_the_prefactor_of_exp(−ΔH/RT)_per_s": 12.6}}, "300 °C": {"log10_of_the_rate_per_s": {"ωB97M-V": 1.4, "PBE0-D3(BJ)": 2.2, "r²SCAN-D4": 2.6, "ωB97M(2)": 1.2, "CCSD(T)": 1.2}, "spread_across_methods_in_powers_of_ten": 1.5, "in_ωB97M-V": {"set_by": "the saddle", "ΔH_kJ_per_mol": 123, "log10_of_the_prefactor_of_exp(−ΔH/RT)_per_s": 12.7}}, "400 °C": {"log10_of_the_rate_per_s": {"ωB97M-V": 3.2, "PBE0-D3(BJ)": 3.8, "r²SCAN-D4": 4.2, "ωB97M(2)": 3.0, "CCSD(T)": 3.0}, "spread_across_methods_in_powers_of_ten": 1.3, "in_ωB97M-V": {"set_by": "the saddle", "ΔH_kJ_per_mol": 123, "log10_of_the_prefactor_of_exp(−ΔH/RT)_per_s": 12.7}}}, "species": [{"species": "B(tBu)3", "name": "tris(tert-butyl)borane", "formula": "C12H27B", "spin": "singlet", "starts_relaxed": {"by the learned potential": 32, "by DFT, until clearly higher": 1}, "in_PBE0-D3(BJ)": {"bonds_to_the_centre": [{"ligand": "tBu", "count": 3, "distances_Å": {"B–C": 1.625}, "bond_order": 0.95, "relaxed_force_constant_N_per_m": 275, "ligand's_intrinsic_charge_e": -0.11}], "angles_degrees": {"C–B–C": [120]}, "centre's_charge_e": {"intrinsic": 0.33, "Bader": 1.87}, "dipole_moment_D": 0.1, "highest_filled_level_eV": -7.46, "orbital_gap_eV": 6.83, "zero_point_energy_kJ_per_mol": 974.7, "entropy_at_298_K_J_per_mol_K": 522, "strongest_harmonic_infrared_bands_[cm⁻¹,km/mol]": [[927, 94], [3035, 317], [3089, 62], [3104, 200], [3145, 78]], "atoms_Å": "B 0.000 0.000 0.000; C -1.456 2.273 0.466; C -0.310 1.334 0.875; C -0.669 0.844 2.293; C 0.916 2.263 0.949; H -2.413 1.778 0.317; H -1.217 2.837 -0.436; H -1.598 3.006 1.267; H -0.756 1.706 2.962; H -1.632 0.327 2.300; H 0.068 0.169 2.722; H 1.746 1.850 1.509; H 1.278 2.527 -0.049; H 0.625 3.197 1.440; C 2.326 -0.439 1.379; C 1.273 -0.937 0.377; C 0.690 -2.222 1.001; C 2.099 -1.303 -0.870; H 2.996 -1.273 1.614; H 2.946 0.352 0.957; H 1.918 -0.085 2.324; H -0.072 -2.699 0.389; H 1.496 -2.948 1.151; H 0.248 -2.020 1.980; H 3.007 -1.827 -0.555; H 1.580 -1.951 -1.566; H 2.420 -0.409 -1.413; C -1.375 0.635 -2.137; C -1.057 -0.489 -1.133; C -0.726 -1.694 -2.026; C -2.344 -0.881 -0.378; H -0.464 1.029 -2.597; H -1.989 0.226 -2.946; H -1.921 1.466 -1.708; H -0.426 -2.589 -1.484; H 0.051 -1.459 -2.755; H -1.624 -1.954 -2.597; H -2.710 -0.108 0.294; H -3.138 -1.091 -1.103; H -2.195 -1.788 0.212"}}, {"species": "BH(tBu)2", "name": "bis(tert-butyl)borane", "formula": "C8H19B", "spin": "singlet", "starts_relaxed": {"by the learned potential": 32, "by DFT, until clearly higher": 2}, "in_PBE0-D3(BJ)": {"bonds_to_the_centre": [{"ligand": "H", "count": 1, "distances_Å": {"B–H": 1.207}, "bond_order": 0.96, "relaxed_force_constant_N_per_m": 347, "ligand's_intrinsic_charge_e": 0.0}, {"ligand": "tBu", "count": 2, "distances_Å": {"B–C": 1.573}, "bond_order": 0.98, "relaxed_force_constant_N_per_m": 344, "ligand's_intrinsic_charge_e": -0.09}], "angles_degrees": {"C–B–C": [132], "C–B–H": [114]}, "centre's_charge_e": {"intrinsic": 0.19, "Bader": 1.93}, "dipole_moment_D": 0.36, "highest_filled_level_eV": -7.59, "orbital_gap_eV": 6.94, "zero_point_energy_kJ_per_mol": 670.3, "entropy_at_298_K_J_per_mol_K": 443, "strongest_harmonic_infrared_bands_[cm⁻¹,km/mol]": [[1515, 66], [2529, 124], [3023, 115], [3031, 79], [3094, 167]], "atoms_Å": "B 0.000 0.000 0.000; H -0.292 -0.298 -1.132; C -0.426 1.854 1.865; C -0.370 1.478 0.388; C -1.678 1.900 -0.284; C 0.792 2.246 -0.279; H -0.711 2.906 1.974; H -1.167 1.260 2.406; H 0.535 1.725 2.360; H -1.848 2.975 -0.154; H -1.665 1.685 -1.354; H -2.534 1.378 0.151; H 0.856 2.043 -1.351; H 1.757 2.003 0.174; H 0.631 3.322 -0.156; C 1.447 -0.813 2.084; C 0.679 -1.162 0.813; C 1.578 -2.002 -0.096; C -0.558 -2.004 1.191; H 1.873 -1.721 2.526; H 2.276 -0.131 1.883; H 0.808 -0.354 2.838; H 2.469 -1.446 -0.398; H 1.915 -2.905 0.424; H 1.054 -2.308 -1.004; H -1.232 -1.464 1.861; H -1.127 -2.315 0.311; H -0.232 -2.911 1.711"}}, {"species": "Me2C=CH2", "name": "isobutene", "formula": "C4H8", "smiles": "C=C(C)C", "spin": "singlet"}], "run_times": ["search over shapes, conformers and spins, with the learned potential OrbMol-v2, 3 runs (12 to 40 atoms): 18 to 194 s each on 4 vCPUs (AMD EPYC, Intel Xeon).", "PBE0-D3(BJ) relaxations and vibrations, in the DFT code (40 atoms): 209 s on 16 vCPUs (AMD EPYC).", "single points in four functionals, with PBE0's charges and bond orders, in the DFT code, 2 runs (40 atoms): 225 to 240 s each on 16 vCPUs (AMD EPYC).", "PBE0-D3(BJ) relaxations and vibrations, in the DFT code (28 atoms): 186 s on 8 vCPUs (AMD EPYC).", "single points in four functionals, with PBE0's charges and bond orders, in the DFT code (28 atoms): 183 s on 8 vCPUs (AMD EPYC).", "PBE0-D3(BJ) relaxations and vibrations, in the DFT code (12 atoms): 16 s on 4 vCPUs (AMD EPYC).", "single points in four functionals, with PBE0's charges and bond orders, in the DFT code (12 atoms): 53 s on 4 vCPUs (AMD EPYC).", "CCSD(T) in a triple-zeta basis, and MP2 in a quadruple-zeta one, in the DFT code, 2 runs (40 atoms): 78 to 112 s each on one H200.", "CCSD(T) in a triple-zeta basis, and MP2 in a quadruple-zeta one, in the DFT code (28 atoms): 795 s on 32 vCPUs (AMD EPYC).", "CCSD(T) in a triple-zeta basis, and MP2 in a quadruple-zeta one, in the DFT code (12 atoms): 16 s on 8 vCPUs (AMD EPYC).", "search for the saddle point, with the learned potential OrbMol-v2 (40 atoms): 1,017 s on 4 vCPUs (AMD EPYC).", "PBE0-D3(BJ) saddle search and vibrations, in the DFT code (40 atoms): 310 s on 16 vCPUs (Intel Xeon)."]}